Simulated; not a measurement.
{"formula": "BaBe2(BO3)2", "space_group": "C2/c", "property": "Bader charges", "method": {"name": "r²SCAN, with Bader's analysis of the density", "program": "our DFT code", "known_error": "In our tests on over 100 crystals, our DFT code's and VASP's mean charges of an element differed by 0.01 e in the median, and by about 0.3 e at most, in perchlorates, where our DFT code's match a calculation with all the electrons."}, "notes": ["A Bader charge is not an oxidation state: in a salt it's usually smaller, and in an alloy it also counts how the atoms share the space.", "Our own script averages the atoms' charges, and gives any maximum of the density on a bond between two like atoms of a non-metal or metalloid to those atoms.", "The remaining notes are on the crystal's structure and ground state.", "The gap in r²SCAN is typically 20 to 30% too narrow, by our tests."], "structure": {"cell": {"a": 11.588, "b": 4.548, "c": 9.413, "beta": 110.39}, "sites": [["Ba", "4e", 0, 0.0298, 0.25], ["Be", "8f", 0.2493, 0.4459, 0.8409], ["B", "8f", 0.1567, 0.4306, 0.5406], ["O", "8f", 0.1333, 0.4566, 0.8987], ["O", "8f", 0.1346, 0.1399, 0.5582], ["O", "8f", 0.2073, 0.3973, 0.1699]], "relaxed_in": "r²SCAN", "starting_structure": "a calculated one from the Open Quantum Materials Database"}, "values": {"mean_charges_e": {"Ba": 1.68, "Be": 1.76, "B": 2.42, "O": -1.67}, "mean_basin_volumes_Å3": {"Ba": 23.3, "Be": 1.4, "B": 1.5, "O": 14.5}}, "ground_state": {"method": "r²SCAN", "program": "our DFT code", "energy_above_hull_meV_per_atom": 0, "magnetic_order": "none"}, "run_times": {"this_property": ["Our DFT code, r²SCAN single point with Bader charges (22 atoms, 180 k-points): 11 s on 16 vCPUs (AMD EPYC)."]}}